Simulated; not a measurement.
{"formula": "SrScPt2Cu", "space_group": "I-4m2", "property": "orbital make-up of the electronic states", "method": {"name": "r²SCAN, with Löwdin's projections of the states", "program": "our DFT code", "known_error": "In our tests on 61 crystals, our DFT code and VASP agreed within 0.05 eV on a centre and 1 point on a share nine times in ten, but another choice of orbitals often changes a share by 10 to 60% of itself, and typically moves a centre by 0.1 eV, or by 0.3 for an early metal's d and 0.7 for a metal's p."}, "notes": ["Our DFT code projects the states on free atoms' orbitals, made orthogonal by Löwdin's method, and our own script averages over energy, so counts and shares are approximate.", "A shell's centre is the mean energy of the middle 80% of its filled states, over all its element's atoms, and its marks are the means around their 10% and 90% points. Its count includes its share of the bonds, so a formally empty shell has one too.", "Energies are from the Fermi level, and states are counted down to −12 eV, or −17 for Sc 3d. A shell may have gaps between its marks, so its centre is a mean and needn't be a level. Weight in a distant band can pull a mark far out, and the centre too.", "Densities of states are of both spins, and are converged to about 5%, except beside narrow peaks and in dips. Those at the Fermi level are averaged over about 0.1 eV, so beside a steep edge they take in its tail.", "The rest of the states lies in shells that aren't named, such as most elements' outer s, or in no orbital, as between the atoms. Most metals' empty p shells aren't projected on, so their neighbours' counts and shares take in part of that weight.", "The empty d shell of Sr is projected on for the shares, and not for the counts.", "The d shells of Sr and Sc are wide enough to take in part of the neighbours' states, so their weight in the filled states and at the Fermi level can be too high.", "These states are calculated without spin–orbit coupling, which would split Pt 5d."], "structure": {"cell": {"a": 4.139, "c": 12.016}, "sites": [["Sr", "2a", 0, 0, 0], ["Sc", "2c", 0, 0.5, 0.25], ["Pt", "4e", 0, 0, 0.3881], ["Cu", "2d", 0, 0.5, 0.75]], "relaxed_in": "r²SCAN", "starting_structure": "a calculated one from the Alexandria database"}, "values": {"filled_shells": {"Sc 3d": {"electrons_per_atom": 1.8, "centre_eV": -2.88, "lower_mark_eV": -4.6, "upper_mark_eV": -0.4}, "Pt 5d": {"electrons_per_atom": 9.2, "centre_eV": -3.47, "lower_mark_eV": -4.5, "upper_mark_eV": -1.8}, "Cu 3d": {"electrons_per_atom": 9.8, "centre_eV": -2.64, "lower_mark_eV": -3.9, "upper_mark_eV": -1.6}}, "states_at_the_fermi_level_per_eV_per_atom": 0.51, "mean_states_per_eV_per_atom_in_ranges_from_the_fermi_level": {"−1.5 to 0 eV": 0.38, "−0.3 to 0 eV": 0.32, "0 to 0.3 eV": 0.58, "0 to 1.5 eV": 0.74}, "shares_at_the_fermi_level_percent": {"Sc 3d": 29, "Sr 4d": 17, "Pt 5d": 11, "Cu 3d": 6, "the rest": 37}, "states_at_the_fermi_level_per_eV_per_atom_of_its_element": {"Sr 4d": 0.43, "Sc 3d": 0.73, "Pt 5d": 0.14, "Cu 3d": 0.15}}, "ground_state": {"method": "r²SCAN", "program": "our DFT code", "energy_above_hull_meV_per_atom": 63, "magnetic_order": "none"}, "notes_on_the_results": {"notes": ["Within 1.5 eV of the Fermi level the density of states, per eV and atom and averaged over about 0.1 eV, is highest (1.12) at the lower end of that range. Within 1.5 eV of the Fermi level it is lowest (0.27) at −0.35 eV."]}, "run_times": {"this_property": ["Our DFT code, r²SCAN single point with density of states, 2 runs (5 atoms, 9×9×9 k-mesh, 17×17×17 k-mesh for the density of states): 24 s each on 16 vCPUs (AMD EPYC).", "Of these, the runs added for the analysis of the shells (methods run: r²SCAN) used 6.4 vCPU-minutes.", "Of these, the runs added for the analysis of the Fermi level (methods run: r²SCAN) used 6.4 vCPU-minutes.", "A calculation may also rest on runs that weren't added for it."]}}